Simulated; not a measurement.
{"formula": "Ni2RhAu", "space_group": "P4/mmm", "property": "magnetic ground state among collinear orders", "method": {"name": "r²SCAN", "program": "dft", "known_error": "On metals of V to Ni other than oxides and halides in our tests, it told rightly whether a magnet has a net moment or is an antiferromagnet in 82 of 96, made strong magnets' net moments 14% too large on average, and gave moments to 13 of 22 that have no magnetic order. Its competing phases and elements may have used any of our builds. Put on one zero, their energies agreed within 0.13 meV per atom in nine of ten, but about one magnetic run in fifty ended in another state."}, "notes": ["The moments are spins alone, and a site's is that within a sphere whose radius is about 0.4 of its atom's shortest bond.", "The values with spin–orbit coupling rest on a further run, with no atom moved and the spins started along c. All the others leave it out.", "Moments that are too large can reverse the polarisation's sign, as they do in iron.", "In our tests r²SCAN made most magnetic metals' net moments too large, a few by over half. A weak moment can be several times too large, and even a large one may not be real.", "The magnetic orders were compared without spin–orbit coupling, which is strong on Rh, and can change which is lowest."], "caution": "Some of these results are doubtful; see the notes after them.", "structure": {"cell": {"a": 2.711, "c": 7.216}, "sites": [["Ni", "2g", 0, 0, 0.2349], ["Rh", "1c", 0.5, 0.5, 0], ["Au", "1d", 0.5, 0.5, 0.5]], "relaxed_in": "r²SCAN", "starting_structure": "a calculated one from the Alexandria database"}, "values": {"magnetic_order": "ferromagnetic", "kind_of_order_is_decided_in_this_method": false, "net_moment_μB_per_formula_unit": 2.56, "magnetisation_T": 0.56, "site_moments_μB": {"Ni": 0.87, "Rh": 0.97}, "spin_polarisation_at_fermi_level_percent": -54, "with_spin_orbit": {"sizes_of_spin_moments_μB": {"Ni": 0.86, "Rh": 0.96}, "net_spin_moment_μB_per_formula_unit": 2.54}, "without_it_on_the_same_k_points": {"sizes_of_spin_moments_μB": {"Ni": 0.87, "Rh": 0.97}, "net_spin_moment_μB_per_formula_unit": 2.55}, "list_of_orders": [{"order": "parallel spins", "energy_meV_per_magnetic_atom": 0}, {"order": "spins opposed in none of the Ni–Rh pairs at 2.56 Å, none of the Ni–Ni pairs at 2.71 Å, none at 3.39 Å and 1/5 at 3.83 Å", "energy_meV_per_magnetic_atom": 4.6}, {"order": "spins opposed in half of the Ni–Rh pairs at 2.56 Å, none of the Ni–Ni pairs at 2.71 Å, all at 3.39 Å and 1/5 at 3.83 Å (0.2 μB on Rh)", "energy_meV_per_magnetic_atom": 56}]}, "ground_state": {"method": "r²SCAN", "program": "dft", "energy_above_hull_meV_per_atom": 74}, "notes_on_the_results": {"notes": ["By their coarse meshes of k-points, the list's energies can be several meV off.", "The polarisation is averaged over about 0.1 eV, and is negative since it favours the minority spin.", "The magnetic order is undecided, since the lowest states are too close to rank with confidence. One of them has opposed spins and no net moment, and the values are for another.", "This is the lowest state found from 15 collinear starts. The list's distances and energies, per Ni or Rh atom, are from rougher runs with fewer k-points, on the structure relaxed from parallel spins. With the full k-points, and relaxed only where that promised a gain, the best other state lies 2.1 meV per Ni or Rh atom higher. The list leaves out further states, from +65 up."]}}